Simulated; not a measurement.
{"title": "Later ligand exchange, on amorphous SiO₂ with 4.1 OH per nm²: first Mo(NtBu)₂(NMe₂)₂ binds at O–H and loses NMe₂ as HNMe₂; and in this step the grafted group loses NMe₂ as HNMe₂ to another O–H", "sort": "later ligand exchange", "process": "Steps of this sort occur in a precursor's half-cycle of atomic layer deposition. These molecules and this surface are one of many combinations that were calculated for comparison, and need not be a working process.", "equation": "O–H* + O–Mo(NtBu)₂(NMe₂)* → (O)₂Mo(NtBu)₂* + HNMe₂", "notation": "A star marks what is bound to the surface. The atoms before a grafted atom count the surface's hydrogens that its ligands have taken, and it may be bonded to more. NtBu is tert-butylimido and NMe₂ is dimethylamido.", "surface": "amorphous SiO₂ with 4.1 OH per nm², carrying the product of O–H* + Mo(NtBu)₂(NMe₂)₂ → O–Mo(NtBu)₂(NMe₂)* + HNMe₂. Its Mo atom is bonded to one O of the face's own", "molecules": ["Mo(NtBu)₂(NMe₂)₂, bis(tert-butylimido)bis(dimethylamido)molybdenum", "HNMe₂, dimethylamine"], "series": [{"series": "on amorphous SiO₂ with 4.1 OH per nm²: first M(NtBu)₂(NMe₂)₂ binds at O–H and loses NMe₂ as HNMe₂; and in this step the grafted group loses NMe₂ as HNMe₂ to another O–H", "what_changes": "the central atom M", "here": "Mo"}], "method": {"slab": "The slab was cut from a glass that the learned potential PET-MAD-S 1.6 quenched from the melt, and that r²SCAN+rVV10 relaxed to zero stress. Its lower part is held, and the cut bonds there are capped with H or OH. That potential chose which silanols to condense, and annealed the top, and r²SCAN+rVV10 then chose among several forms. This is one patch of 1.5 nm² of one glass, whose sites differ from each other and from other patches'. It has strained small rings, and hollows about 5 Å deep. The first exchange was kept to silanols with another Si's within 3.2 Å, so that a second is in reach. For this record DFT relaxed all but the 34 held atoms of the slab's 138 (MoSi₂₉C₁₀H₃₅N₃O₆₀), in a periodic cell of 12.05 by 12.04 Å at 91° (1.45 nm²) that is 27.5 Å high.", "dft": "Plane-wave PAW DFT in our DFT code, with a cutoff of 540 eV (around which the plane waves fade out), the Γ point alone, Gaussian smearing of 0.01 eV and a dipole correction. Each gas is one molecule in a box, at the same cutoff. Structures were converged on r²SCAN+rVV10's own forces, to 0.03 eV/Å unless a doubt says otherwise, by our optimiser, in which a learned potential only chooses the next point. Each energy is then a single point with a search for lower electronic states, magnetic ones included. The values in HSE06-D3(BJ), rev-vdW-DF2, RPBE and ωB97M-V are such single points on r²SCAN+rVV10's structures, and not those methods' own minima or saddles. RPBE has no dispersion term, so can put a state that dispersion binds, as it does a large adsorbed molecule, far too high.", "search": "Paths were searched with the potential PET-MAD (PET-MAD-S 1.6, learned from r²SCAN without spin), with D3(BJ) added. From 2 choices of reacting atoms it relaxed 224 poses with the bonds half made, tried to climb from 32 of them to saddles, and drove the bonds from 20 other starts, and found 52 paths, repeats included. A second learned potential made 152 further searches for saddles. 5 of the lowest paths were then tried in DFT. The record gives one that runs downhill from the gas if there is one, and otherwise the lowest, preferring those without side reactions. Each saddle has a negative curvature in DFT, and was followed down on both sides. A lower path, or another reaction altogether, may exist.", "zero_point_terms": "They are harmonic, from the vibrations of 16 atoms at and around the reacting bonds, with all the others held. Each is for r²SCAN+rVV10's own states, and needn't suit a method whose value is between others.", "warnings": "The optimiser's points go through the program's interface for dynamics, which can warn of a trajectory's energy whenever the search jumps to an unrelated structure. A real change of electronic state at a given structure shows against its single point, and is then listed as a doubt."}, "known_errors": ["This sort of step missed our check against measurements. Against 4 measured apparent activation energies, of silanes with silica's OH and of water with Al–CH₃, with zero-point terms added, r²SCAN+rVV10 was off by 0.27 eV on average (31% of their mean size), and too low in 2. On the same structures the error was 0.26 eV (30%) in HSE06-D3(BJ), 0.28 eV (33%) in rev-vdW-DF2, 0.48 eV (56%) in RPBE. Of 5 differences over 0.3 eV between those cases, r²SCAN+rVV10 had the right sign in 3, and was off by 0.45 eV (55%) on average. One reference was measured in supercritical CO₂, and one is our slope through two measured rates. No barrier of a metal precursor, or on a nitride, was checked. As a rough test of energies, one molecule's ligand exchanges in r²SCAN+rVV10 released this share of a whole cycle's measured heat, which includes the film's condensation: 72% for Al₂O₃.", "In 97 random steps of this kind, searched with one potential, a second search with twice the tries found a path more than 0.1 eV lower, or one with no barrier, in 16, where barriers averaged 0.9 eV. Three slower ones hadn't ended, and neither search can find a mechanism that wasn't among its routes.", "On our structures, mostly of non-metals, VASP's single points repeated 133 of r²SCAN+rVV10's barriers to 0.008 eV on average (1% of their mean size), and 159 reaction energies to 0.012 eV (1%). A finer k-mesh moved such values by under 0.01 eV on average (under 1%), and by 0.17 eV at most.", "Energies are electronic ones, extrapolated to no smearing, with no zero-point, thermal or entropy terms and no spin–orbit coupling. They hold for this slab and coverage, and the slab's size wasn't varied for this case."], "doubts": ["Some of these results are doubtful; see the notes after them."], "reacting_bonds": {"site_and_mechanism": "at an OH bonded to one Si, with that group's own hydrogen", "bonds_to_form": ["H93–N131", "Mo101–O92"], "bonds_to_break": ["O92–H93"], "bonds_free_to_break_or_stay": ["Mo101–N131"]}, "outcome": "One saddle was found on the path. The path's largest rise is from the surface before the step to the products apart.", "values": [{"quantity": "barrier", "definition": "The energy of the saddle less that of the surface before the step. The path itself starts 0.08 eV above the latter, and no barrier between those two was calculated.", "eV": {"r²SCAN+rVV10": 0.61, "HSE06-D3(BJ)": 0.6, "rev-vdW-DF2": 0.53, "RPBE": 0.58, "ωB97M-V": 0.6}, "agreement": "The slab's 4 methods with dispersion span 0.08 eV, or 13% of r²SCAN+rVV10's value.", "zero_point_term_to_add_eV": {"r²SCAN+rVV10": -0.01}}, {"quantity": "reverse barrier", "definition": "The energy of the saddle less that of the path's end.", "eV": {"r²SCAN+rVV10": 0.58, "HSE06-D3(BJ)": 0.53, "rev-vdW-DF2": 0.49, "RPBE": 0.08, "ωB97M-V": 0.71}, "agreement": "The slab's 4 methods with dispersion span 0.22 eV, or 38% of r²SCAN+rVV10's value.", "zero_point_term_to_add_eV": {"r²SCAN+rVV10": -0.08}}, {"quantity": "largest rise", "definition": "Each method's own largest rise from one state to a later one, between the reactants and the products, among the states that it calculated. In r²SCAN+rVV10 it's from the surface before the step to the products apart.", "eV": {"r²SCAN+rVV10": 0.73, "HSE06-D3(BJ)": 0.71, "rev-vdW-DF2": 0.7, "RPBE": 0.58, "ωB97M-V": 0.77}, "agreement": "The slab's 4 methods with dispersion span 0.07 eV, or 10% of r²SCAN+rVV10's value.", "zero_point_term_to_add_eV": {"r²SCAN+rVV10": -0.03}}, {"quantity": "reaction energy", "definition": "The energy of the products apart less that of the surface before the step. It's negative where the step releases energy. The surface after was relaxed from this path's end, and may not be in its lowest form.", "eV": {"r²SCAN+rVV10": 0.73, "HSE06-D3(BJ)": 0.71, "rev-vdW-DF2": 0.7, "RPBE": 0.23, "ωB97M-V": 0.66}, "agreement": "The slab's 4 methods with dispersion agree on the sign, and span 0.07 eV, or 10% of r²SCAN+rVV10's value. RPBE, without dispersion, has the same sign as r²SCAN+rVV10.", "zero_point_term_to_add_eV": {"r²SCAN+rVV10": -0.03}}, {"quantity": "reaction energy before anything leaves", "definition": "The energy of the path's end less that of the surface before the step.", "eV": {"r²SCAN+rVV10": 0.02, "HSE06-D3(BJ)": 0.07, "rev-vdW-DF2": 0.04, "RPBE": 0.5, "ωB97M-V": -0.11}, "agreement": "The slab's 4 methods with dispersion disagree on the sign, and span 0.18 eV.", "zero_point_term_to_add_eV": {"r²SCAN+rVV10": 0.08}}, {"quantity": "desorption energy of what leaves", "definition": "The energy of the products apart less that of the path's end. It includes the surface's relaxation afterwards, and no barrier to it was searched for.", "eV": {"r²SCAN+rVV10": 0.7, "HSE06-D3(BJ)": 0.64, "rev-vdW-DF2": 0.65, "RPBE": -0.27, "ωB97M-V": 0.77}, "agreement": "The slab's 4 methods with dispersion agree on the sign, and span 0.13 eV, or 19% of r²SCAN+rVV10's value. RPBE, without dispersion, has the opposite sign to r²SCAN+rVV10.", "zero_point_term_to_add_eV": {"r²SCAN+rVV10": -0.1}}], "notes": ["A separate search over sites and conformers found no product of this equation alone that lies more than 0.05 eV below this path's.", "No rate is given, since the barrier or the vibrations that were calculated don't support one."], "states": {"about": "All of these are r²SCAN+rVV10's, unless a key names another method. An atom's number is its place in the cell, and a bonded neighbour is any atom within about 1.3 times the sum of the covalent radii, which at a saddle can be a mere contact. Energies count from the surface before the step, with any arriving gas far away. An imaginary wavenumber is from DFT's curvature along a direction that the optimiser's model gave, so its size is a lower limit. A slab's gap and edges are those of the whole thin slab at its k-points, surface states and underside included, so they aren't the material's own. Where a molecule has no bound empty level, its LUMO is a state of its box. The dipole is the whole cell's, and is positive where its positive end is on top.", "in_order": [{"state": "the surface before the step", "is": "a minimum", "energy_eV": 0.0, "lengths_Å": {"H93–N131": 3.42, "Mo101–O92": 3.85, "O92–H93": 0.98, "Mo101–N131": 1.94}, "bonded_neighbours_Å": {"O92": "H93 0.98, Si71 1.60", "H93": "O92 0.98", "Mo101": "N106 1.73, N120 1.78, N131 1.94, O100 1.98", "N131": "C130 1.46, C132 1.46, Mo101 1.94"}, "bader_charges_e": {"O92": -1.49, "H93": 0.63, "Mo101": 2.31, "N131": -1.17}, "gap_eV": {"r²SCAN+rVV10": 3.61, "HSE06-D3(BJ)": 4.5}, "band_edges_from_the_vacuum_eV": {"r²SCAN+rVV10": {"highest_filled": -5.67, "lowest_empty": -2.06}, "HSE06-D3(BJ)": {"highest_filled": -6.23, "lowest_empty": -1.74}}, "dipole_e_Å": -0.01}, {"state": "the path's start", "is": "a minimum", "energy_eV": 0.08, "lengths_Å": {"H93–N131": 1.85, "Mo101–O92": 4.17, "O92–H93": 0.98, "Mo101–N131": 1.98}}, {"state": "the saddle", "is": "a saddle", "energy_eV": 0.61, "lengths_Å": {"H93–N131": 1.11, "Mo101–O92": 3.03, "O92–H93": 1.43, "Mo101–N131": 2.13}, "angles_deg": {"O92–H93–N131": 157, "Mo101–N131–H93": 94, "H93–O92–Mo101": 54, "N131–Mo101–O92": 54}, "imaginary_wavenumber_per_cm": 62, "bonded_neighbours_Å": {"O92": "Si71 1.57", "H93": "N131 1.11", "Mo101": "N120 1.73, N106 1.73, N131 2.13, O100 1.97", "N131": "H93 1.11, C130 1.47, C132 1.47, Mo101 2.13"}, "bader_charges_e": {"O92": -1.57, "H93": 0.55, "Mo101": 2.29, "N131": -1.19}, "gap_eV": {"r²SCAN+rVV10": 3.5, "HSE06-D3(BJ)": 4.49}, "dipole_e_Å": 0.41}, {"state": "the path's end", "is": "a minimum", "energy_eV": 0.02, "lengths_Å": {"H93–N131": 1.02, "Mo101–O92": 2.07, "O92–H93": 2.09, "Mo101–N131": 2.29}, "bonded_neighbours_Å": {"O92": "Si71 1.60, Mo101 2.07", "H93": "N131 1.02", "Mo101": "N120 1.74, N106 1.74, N131 2.29, O100 2.07, O92 2.07", "N131": "H93 1.02, C130 1.47, C132 1.48, Mo101 2.29"}, "bader_charges_e": {"O92": -1.52, "H93": 0.41, "Mo101": 2.4, "N131": -1.07}, "gap_eV": {"r²SCAN+rVV10": 3.25, "HSE06-D3(BJ)": 4.25}, "dipole_e_Å": 0.34}, {"state": "the surface after the step", "is": "a minimum", "lengths_Å": {"Mo101–O92": 1.97}, "bonded_neighbours_Å": {"O92": "Si71 1.61, Mo101 1.97", "Mo101": "N120 1.72, N106 1.74, O92 1.97, O100 1.98"}, "bader_charges_e": {"O92": -1.46, "Mo101": 2.37}, "gap_eV": {"r²SCAN+rVV10": 3.6, "HSE06-D3(BJ)": 4.54}, "band_edges_from_the_vacuum_eV": {"r²SCAN+rVV10": {"highest_filled": -6.14, "lowest_empty": -2.54}, "HSE06-D3(BJ)": {"highest_filled": -6.73, "lowest_empty": -2.2}}, "dipole_e_Å": -0.03}, {"state": "the leaving gas", "is": "a molecule of C₂H₇N", "lengths_Å": {"H93–N131": 1.01}, "bonded_neighbours_Å": {"H93": "N131 1.01", "N131": "H93 1.01, C130 1.45, C132 1.45"}, "bader_charges_e": {"H93": 0.34, "N131": -1.03}, "homo_lumo_gap_eV": {"r²SCAN+rVV10": 5.15, "HSE06-D3(BJ)": 5.61}}]}, "structures": {"about": "Positions in Å of the reacting groups and the atoms that hold them, with the vacuum along +z. The slab is periodic in its plane, so two bonded atoms may be printed a cell apart. The minima and saddles are r²SCAN+rVV10's.", "the path's start": "Si71 10.27 0.70 14.48; O92 11.14 0.78 15.83; H93 11.63 1.58 16.10; O100 11.35 5.22 15.76; Mo101 12.87 4.44 16.79; N106 14.41 5.01 16.24; N120 12.61 4.83 18.47; C130 13.16 1.66 17.98; N131 13.10 2.48 16.76; C132 14.01 1.93 15.74; H133 12.43 2.03 18.70; H134 14.16 1.70 18.42; H135 12.92 0.62 17.74; H136 13.97 2.53 14.83; H137 13.71 0.91 15.49; H138 15.04 1.91 16.10", "the saddle": "Si71 10.34 0.90 14.60; O92 11.22 1.28 15.85; H93 12.60 1.53 16.11; O100 11.27 5.03 15.57; Mo101 12.44 3.92 16.69; N106 13.86 4.88 16.90; N120 11.62 3.75 18.20; C130 13.91 1.38 17.73; N131 13.48 2.06 16.50; C132 14.57 2.15 15.52; H133 13.04 1.20 18.36; H134 14.64 1.99 18.28; H135 14.38 0.43 17.47; H136 14.24 2.71 14.64; H137 14.86 1.14 15.19; H138 15.43 2.65 15.95", "the path's end": "Si71 10.31 1.05 14.57; O92 11.14 1.69 15.78; H93 12.14 0.82 17.39; O100 11.29 4.80 15.49; Mo101 12.25 3.28 16.52; N106 13.89 3.76 16.23; N120 11.74 3.84 18.08; C130 13.57 1.31 18.77; N131 13.03 1.31 17.40; C132 13.92 0.60 16.47; H133 12.82 1.72 19.44; H134 14.46 1.92 18.81; H135 13.81 0.29 19.08; H136 13.46 0.57 15.48; H137 14.10 -0.43 16.80; H138 14.87 1.12 16.39"}, "notes_on_the_results": {"doubts": ["The step draws O100 and O92, which are to hold Mo101, from 4.4 to 3.5 Å apart. Its energies include any strain of that, and may be far lower at a closer pair."]}, "run_times": ["search for the lowest product with the learned potential PET-MAD and D3(BJ), 2 runs (138 to 148 atoms): 916 to 1,023 s each on 16 vCPUs (AMD EPYC, Intel Xeon).", "first guesses at the step's saddles with the learned potential PET-MAD and D3(BJ), 2 runs (138 to 148 atoms): 742 to 806 s each on 16 vCPUs (AMD EPYC, Intel Xeon).", "relaxations with a learned potential, and not DFT, 2 runs (128 to 138 atoms): 31 to 73 s each on one shared H100.", "checks of the proposed structures with the learned potential PET-MAD and D3(BJ), 3 runs (138 to 148 atoms): 87 to 227 s each on 8 vCPUs (AMD EPYC, Intel Xeon).", "r²SCAN+rVV10 relaxation in our DFT code, with the learned potential PET-MAD choosing the steps, 12 runs (101 to 138 atoms): 30 to 401 s each on 16 vCPUs (AMD EPYC, AMD EPYC 9755, Intel Xeon, Intel Xeon 6975P-C).", "r²SCAN+rVV10 single point in our DFT code, with a search for lower electronic states, 15 runs (101 to 138 atoms): 40 to 495 s each on 16 vCPUs (AMD EPYC, Intel Xeon, Intel Xeon 6975P-C).", "r²SCAN+rVV10 relaxation of a molecule in our DFT code, with the learned potential PET-MAD choosing the steps (47 atoms): 85 s on 16 vCPUs (Intel Xeon).", "r²SCAN+rVV10 single point of a molecule in our DFT code, with a search for lower electronic states (47 atoms): 122 s on 16 vCPUs (Intel Xeon).", "search for the step's paths with the learned potential PET-MAD and D3(BJ) (138 atoms): 2,816 s on 16 vCPUs (Intel Xeon).", "searches for saddles and their ends with a learned potential, and not DFT, 3 runs (138 atoms): 26 to 198 s each on one shared H100.", "turning groups about their bonds, with no energies: 4 s on 4 vCPUs (AMD EPYC).", "r²SCAN+rVV10 search for saddles and their ends in our DFT code, with the learned potential PET-MAD choosing the steps (138 atoms): 1,378 s on 16 vCPUs (AMD EPYC).", "r²SCAN+rVV10 relaxation of a molecule in our DFT code, with the learned potential PET-MAD choosing the steps, 2 runs (10 atoms): 17 to 37 s each on 8 vCPUs (AMD EPYC, AMD EPYC 9755).", "r²SCAN+rVV10 single point of a molecule in our DFT code, with a search for lower electronic states, 2 runs (10 atoms): 19 to 60 s each on 8 vCPUs (AMD EPYC, AMD EPYC 9755).", "rev-vdW-DF2 single point of a molecule in our DFT code, with a search for lower electronic states (10 atoms): 17 s on 8 vCPUs (AMD EPYC).", "RPBE single point of a molecule in our DFT code, with a search for lower electronic states (10 atoms): 12 s on 8 vCPUs (AMD EPYC).", "HSE06-D3(BJ) single point of a molecule in our DFT code, with a search for lower electronic states (10 atoms): 20 s on 8 vCPUs (AMD EPYC).", "ωB97M-V single point of a molecule in our DFT code, with a search for lower electronic states (10 atoms): 58 s on 8 vCPUs (AMD EPYC).", "rev-vdW-DF2 single point in our DFT code, with a search for lower electronic states (138 atoms): 70 s on 16 vCPUs (Intel Xeon).", "RPBE single point in our DFT code, with a search for lower electronic states (138 atoms): 41 s on 16 vCPUs (Intel Xeon).", "HSE06-D3(BJ) single point in our DFT code, with a search for lower electronic states (138 atoms): 211 s on 16 vCPUs (AMD EPYC).", "ωB97M-V single point in our DFT code, with a search for lower electronic states (138 atoms): 1,401 s on 16 vCPUs (Intel Xeon).", "rev-vdW-DF2 single points on 3 structures in our DFT code, with a search for lower electronic states (138 atoms): 197 s on 16 vCPUs (Intel Xeon).", "RPBE single points on 3 structures in our DFT code, with a search for lower electronic states (138 atoms): 94 s on 16 vCPUs (AMD EPYC).", "HSE06-D3(BJ) single points on 3 structures in our DFT code, with a search for lower electronic states (138 atoms): 1,496 s on 16 vCPUs (Intel Xeon).", "ωB97M-V single points on 3 structures in our DFT code, with a search for lower electronic states (138 atoms): 3,937 s on 16 vCPUs (Intel Xeon).", "r²SCAN+rVV10 force constants by finite differences in our DFT code, 4 runs (128 to 138 atoms): 276 to 1,368 s each on 16 vCPUs (AMD EPYC).", "r²SCAN+rVV10 force constants by finite differences in our DFT code (10 atoms): 155 s on 8 vCPUs (AMD EPYC)."]}